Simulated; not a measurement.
{"formula": "CaMg2Bi2", "space_group": "P-3m1", "property": "an insulator's gap by GW with its levels iterated, and r²SCAN's screening held", "method": {"name": "evGW₀, starting from the crystal as relaxed in r²SCAN+rVV10", "program": "VASP 6.6.1; our DFT code", "as_run": ["evGW₀, by VASP on top of our DFT code's G₀W₀, on the structure that r²SCAN+rVV10 relaxed in our DFT code, without spin–orbit coupling or phonons. The levels in G are iterated, while the orbitals and the screening stay r²SCAN's."], "by_quantity": ["band gap, least direct gap: evGW₀"], "in_general": "The quasiparticle levels are put back into the Green's function until they reproduce themselves, while the orbitals and the screening stay r²SCAN's. That suits s and p semiconductors, and fails where r²SCAN's bands are poor. Spin–orbit coupling and phonons are left out. On nine simple solids it missed measured gaps, with phonons' effect removed, by 0.1 eV on average and 0.4 at worst. Our DFT code calculates the first step and VASP the further cycles. Our own scripts extrapolate the first step in plane waves and k-points, add the cycles' change, and interpolate onto denser bands."}, "notes": ["evGW₀, by VASP on top of our DFT code's G₀W₀, on the structure that r²SCAN+rVV10 relaxed in our DFT code, without spin–orbit coupling or phonons. The levels in G are iterated, while the orbitals and the screening stay r²SCAN's."], "structure": {"cell": {"a": 4.735, "c": 7.652}, "sites": [["Ca", "1a", 0, 0, 0], ["Mg", "2d", "1/3", "2/3", 0.3715], ["Bi", "2d", "1/3", "2/3", 0.7591]], "relaxed_in": "r²SCAN+rVV10", "starting_structure": "a measured one from the Crystallography Open Database"}, "values": {"band_gap_by_evGW₀_in_eV": 1.54, "least_direct_gap_by_evGW₀_in_eV": 1.54}, "notes_on_the_results": {"notes": ["Band gap by evGW₀: 1.54 eV, direct, at Γ. In r²SCAN+rVV10 the conduction-band bottom lies elsewhere, at M.", "Between the two edge states r²SCAN gives a gap of 1.18 eV, one step of GW from it gives 1.48 and evGW₀ gives 1.54.", "One step keeps only the share Z of the correction, 0.78 at the top and 0.79 at the bottom, and iterating the levels restores part of the rest.", "Convergence: the first step is our DFT code's, extrapolated in its k-mesh and basis, with a remainder that is fitted to higher cutoffs in small cells. What the cycles add to it is VASP's, on 32 k-points with the screening cut off at 100 eV. The numerical error is about ±0.09 eV, its largest part from the first step's extrapolations.", "Spin–orbit coupling narrows r²SCAN's gap by 0.58 eV, which isn't included."], "on_the_method": {"caveats": ["The numerical error is about ±0.09 eV, its largest part from the first step's extrapolations."], "uncertainty_of_the_calculation": {"band gap": "0.09 eV"}}}, "run_times": {"this_calculation": ["Our DFT code, G₀W₀@r²SCAN quasiparticle energies with their ground state, 5 runs (5 atoms): from 6 s (4 k-points, 367 bands, 100 eV screening cutoff) to 28 s (4×4×4 k-mesh, 367 bands, 100 eV screening cutoff) on 4 vCPUs (Intel Xeon), summing to 81 s.", "Our DFT code, G₀W₀@r²SCAN quasiparticle energies with their ground state (5 atoms, 100 k-points, 367 bands, 100 eV screening cutoff): 48 s on 16 vCPUs (Intel Xeon).", "Our DFT code, r²SCAN+rVV10 single point with band energies (5 atoms, 75 k-points, bands at 15 k-points): 6 s on 4 vCPUs (Intel Xeon).", "Our DFT code, r²SCAN single point, 2 runs (5 atoms): 6 s (75 k-points) and 9 s (288 k-points) on 4 vCPUs (Intel Xeon).", "Our DFT code, r²SCAN single point with band energies, 2 runs (5 atoms, 75 k-points): 6 s (bands at 25 k-points) and 10 s (bands at 68 k-points) on 4 vCPUs (Intel Xeon).", "Our DFT code, r²SCAN+SOC single point with band energies (5 atoms, 75 k-points, with a search for the band edges over many further k-points): 5 s on 16 vCPUs (AMD EPYC)."]}}